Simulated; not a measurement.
{"formula": "TbNi4Cd", "space_group": "F-43m", "property": "Bader charges", "method": {"name": "r²SCAN, with Bader's analysis of the density", "program": "our DFT code", "known_error": "In our tests on ten compounds of lanthanides with 4f in the core, our DFT code's charge on the lanthanide was 0.03 to 0.08 e higher than VASP's, and no other element's differed by more."}, "notes": ["A Bader charge is not an oxidation state: in a salt it's usually smaller, and in an alloy it also counts how the atoms share the space.", "Our own script averages the atoms' charges, and gives any maximum of the density on a bond between two like atoms of a non-metal or metalloid to those atoms.", "Electrons between the atoms, as in an electride, count as an atom's unless the density has a maximum there.", "The remaining notes are on the crystal's structure and ground state.", "Tb is calculated as trivalent, with its 4f electrons held in the core, so their moment and levels are left out. Its PAW file is pslibrary's, regenerated with an added f projector that was set by agreement with VASP."], "caution": "The crystal's structure or ground state is in some doubt; see the notes after the results.", "values": {"mean_charges_e": {"Tb": 1.47, "Ni": -0.39, "Cd": 0.09}, "mean_basin_volumes_Å3": {"Tb": 14.9, "Ni": 13.2, "Cd": 16.8}}, "structure": {"cell": {"a": 6.967}, "sites": [["Tb", "4a", 0, 0, 0], ["Ni", "16e", 0.6239, 0.6239, 0.6239], ["Cd", "4c", 0.25, 0.25, 0.25]], "relaxed_in": "r²SCAN", "starting_structure": "a calculated one from the Materials Project"}, "ground_state": {"method": "r²SCAN", "program": "our DFT code", "energy_above_hull_meV_per_atom": 0, "magnetic_order_without_4f_moments": "ferromagnetic", "kind_of_order_is_decided_in_this_method": false}, "notes_on_the_results": {"notes": ["The remaining notes are on the crystal's structure and ground state.", "The magnetic order is undecided, since the lowest states are too close to rank with confidence. DFT often gives a metal weak moments, outside its 4f shells, that the real one lacks, so this one's may not be real."]}, "run_times": {"this_property": ["Our DFT code, r²SCAN single point with Bader charges (6 atoms, 1,024 k-points, spin-polarised): 49 s on 4 vCPUs (AMD EPYC)."]}}